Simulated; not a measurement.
{"material": "HfNi₂Ga on CdS(000-1)", "family": "metallic compounds on III–V and II–VI semiconductors", "design": {"semiconductor": "CdS", "face": "(000-1)", "contact": "HfNi2Ga"}, "name": "HfNi₂Ga on CdS(000-1)", "semiconductor": "CdS", "semiconductor_face": "(000-1)", "contact": "HfNi2Ga", "contact_structure": "relaxed from COD 1523077", "contact_space_group": "Fm-3m", "spin": "none, so any magnetic order is left out", "terminating_element": null, "segregated_element": null, "method": "Periodic cells of alternating semiconductor and contact, each with two interfaces and its own orientation of the contact, which takes the strain. The learned potential PET-MAD chose each cell's endings and arrangement. Our DFT code then relaxed all but the semiconductor's middle in r²SCAN (PAW, 480 eV). A barrier joins r²SCAN's Fermi level to the bulk's HSE06 band edges through the electrostatic potential in that middle, with spin–orbit coupling in the valence edge. It is the named face's, and the interface energy is the mean of that face's and the opposite one's. The interface energy is against the bulk semiconductor and the strained contact, whose strain energy is the learned potential's, at the chemical potentials given, which are in the middle of any range that is left free, and against the pure element for any added atoms. That with no reservoir has each cell at the potentials that favour it least, of those that the two crystals allow. A relaxation has settled once its forces are under 0.12 eV/Å and the next step promises under 0.03 eV, or once they are under 0.35 eV/Å and two steps have gained under 0.03 eV.", "check_against_measurements": {"summary": "This method failed its comparison with measurements on such contacts. Against 47 published barriers of cleanly laid contacts on III–V crystals, nearly all pure metals and two on an antimony-covered face, it was 0.30 eV off (root mean square), and 0.19 eV too low on average. The difference between two contacts on one crystal was 0.22 eV off, which is worse than the 0.17 eV of predicting none, though the difference between two semiconductors under one metal did beat that. These compounds, the ordered alloys and interface energies are unchecked. So these values are this method's, and aren't known to be a real contact's.", "properties": {}}, "notes": ["on this polar face the barrier is rough, as the potential's slope in the semiconductor's middle is followed in a straight line to the face", "every interface is clean and at 0 K; the search lets the outer 3 to 4 Å of each crystal mix, which for a reactive metal can take up most or all of the contact, as that may be only 11 Å thick", "the search is short and can miss the lowest arrangement, and the barriers have no image lowering or band bending", "the k-mesh is shifted to leave out the zone's centre, so states at a band's very edge aren't sampled; a negative barrier means that the Fermi level lies in the band, and its size is rough", "VASP supplied the band edges' small steps from the k-mesh to the true extrema, and the spin–orbit shift", "the search could add or remove outer atoms, so the element that meets the contact needn't be the one that usually ends this face", "the comparison with measurements above has no II–VI crystal; in a separate one, electron barriers on ZnS, ZnTe and CdTe were nearly 0.4 eV too low"], "caution": "Some of these results are doubtful; see the notes after them.", "electron_barrier_eV": 0.41, "hole_barrier_eV": 1.76, "hse06_band_gap_eV": 2.16, "interface_energy_J_per_m2": -0.65, "interface_energy_with_no_reservoir_J_per_m2": 0.45, "values_are": "means over the cells", "cells_without_a_result": 0, "barrier_standard_error_eV": 0.14, "barrier_standard_error_is": "from the 0.14 eV by which such a contact's cells usually scatter", "chemical_potentials_against_the_elements_eV": {"Cd": -0.81, "S": -0.81, "Hf": -0.74, "Ni": -0.37, "Ga": -0.74}, "cells": [{"contact_face": "(111)", "contact_strains_percent": [-2.1, -2.1], "area_angstrom2": 45.2, "formula": "Cd21Ga12Hf14Ni24S25", "electron_barrier_eV": 0.41, "hole_barrier_eV": 1.76, "interface_energy_J_per_m2": -0.65, "rough_electron_barrier_at_the_opposite_face_eV": -0.43, "k_mesh": [4, 4, 1], "largest_force_eV_per_angstrom": 0.028, "relaxation_settled": true, "thickest_mixed_layer_angstrom": 0.0, "contact_atoms": 50, "contact_atoms_over_3.6_angstrom_from_the_semiconductors": 35, "structure_from_the_learned_potential": {"lattice_angstrom": [[6.256, 3.612, 0.0], [-6.256, 3.612, 0.0], [2.299, -2.26, 41.162]], "species": ["Ni", "Ni", "Ni", "Ga", "Ga", "Ga", "Ni", "Ni", "Ni", "Hf", "Hf", "Hf", "S", "S", "S", "S", "Cd", "Cd", "Cd", "S", "S", "S", "Cd", "Cd", "Cd", "S", "S", "S", "Cd", "Cd", "Cd", "S", "S", "S", "Cd", "Cd", "Cd", "S", "S", "S", "Cd", "Cd", "Cd", "S", "S", "S", "Cd", "Cd", "Cd", "S", "S", "S", "Cd", "Cd", "S", "S", "S", "Cd", "Hf", "Hf", "Ni", "Ni", "Ni", "Ga", "Ga", "Ga", "Ni", "Ni", "Ni", "Hf", "Hf", "Hf", "Ni", "Ni", "Ni", "Ga", "Ga", "Ga", "Ni", "Ni", "Ni", "Hf", "Hf", "Hf", "Ni", "Ni", "Ni", "Ga", "Ga", "Ga", "Ni", "Ni", "Ni", "Hf", "Hf", "Hf"], "cartesian_positions_angstrom": [[-4.146, 3.574, -15.061], [0.01, 3.568, -15.051], [4.168, 3.573, -15.059], [0.012, 5.985, -14.713], [-2.073, 2.363, -14.636], [2.095, 2.364, -14.636], [0.013, 1.19, -13.882], [-2.094, 4.758, -13.851], [2.118, 4.76, -13.852], [-1.77, 7.021, -12.51], [1.793, 7.024, -12.512], [0.013, 3.926, -12.5], [0.007, 1.627, -11.648], [-2.461, 4.525, -11.578], [2.483, 4.526, -11.578], [0.012, 6.019, -11.026], [-2.085, 3.678, -8.976], [2.103, 3.677, -8.975], [0.009, 7.21, -8.659], [-2.084, 1.272, -8.13], [-4.154, 4.882, -8.13], [0.011, 4.736, -8.019], [-4.17, 4.816, -5.5], [-2.085, 1.204, -5.5], [0.0, 4.816, -5.5], [-2.085, 3.612, -4.666], [0.0, 0.0, -4.666], [2.085, 3.612, -4.666], [-2.085, 3.612, -2.112], [0.0, 0.0, -2.112], [2.085, 3.612, -2.112], [-4.17, 4.816, -1.277], [-2.085, 1.204, -1.277], [0.0, 4.816, -1.277], [-4.17, 4.816, 1.277], [-2.085, 1.204, 1.277], [0.0, 4.816, 1.277], [-2.085, 3.612, 2.112], [0.0, 0.0, 2.112], [2.085, 3.612, 2.112], [-2.085, 3.612, 4.666], [0.0, 0.0, 4.666], [2.085, 3.612, 4.666], [-4.17, 4.816, 5.5], [-2.085, 1.204, 5.5], [0.0, 4.816, 5.5], [0.02, 4.826, 7.971], [1.99, 1.244, 8.072], [4.161, 4.716, 8.073], [-2.088, 3.613, 8.775], [2.051, 3.667, 9.031], [0.031, 7.163, 9.035], [1.29, 5.553, 10.756], [-2.622, 3.333, 11.171], [-0.426, 4.552, 12.488], [-1.331, 1.028, 12.588], [2.328, 1.941, 12.588], [-3.991, 2.478, 13.434], [0.244, 2.49, 13.747], [4.387, 2.554, 13.753], [0.192, 4.907, 14.859], [-3.938, 4.939, 14.891], [-1.845, 1.314, 14.897], [-1.849, 3.73, 15.731], [2.315, 3.695, 15.75], [-6.052, 3.739, 15.75], [-3.957, 2.514, 15.952], [0.224, 2.525, 16.312], [-1.856, 6.127, 16.32], [-1.965, 1.376, 17.457], [0.327, 4.982, 17.438], [-3.945, 4.805, 17.455], [-1.8, 3.758, 18.54], [-6.089, 3.748, 18.537], [2.305, 3.657, 18.544], [-1.863, 6.131, 19.255], [0.225, 2.514, 19.255], [-3.945, 2.517, 19.375], [-1.862, 1.313, 20.029], [0.226, 4.926, 20.006], [-3.945, 4.927, 20.026], [-1.839, 3.733, 21.107], [-6.048, 3.727, 21.107], [2.305, 3.703, 21.113], [-1.864, 6.131, 22.225], [0.226, 2.516, 22.227], [-3.944, 2.515, 22.149], [-1.866, 1.316, 22.932], [0.232, 4.928, 22.934], [-3.945, 4.918, 22.929], [-1.856, 3.722, 23.668], [-6.034, 3.722, 23.668], [2.31, 3.72, 23.694], [-1.852, 6.119, 24.764], [0.216, 2.507, 24.765], [-3.946, 2.533, 24.74]]}, "structure_relaxed_in_r2scan": {"lattice_angstrom": [[6.256, 3.612, 0.0], [-6.256, 3.612, 0.0], [2.293, -2.342, 41.038]], "species": ["Ni", "Ni", "Ni", "Ga", "Ga", "Ga", "Ni", "Ni", "Ni", "Hf", "Hf", "Hf", "S", "S", "S", "S", "Cd", "Cd", "Cd", "S", "S", "S", "Cd", "Cd", "Cd", "S", "S", "S", "Cd", "Cd", "Cd", "S", "S", "S", "Cd", "Cd", "Cd", "S", "S", "S", "Cd", "Cd", "Cd", "S", "S", "S", "Cd", "Cd", "Cd", "S", "S", "S", "Cd", "Cd", "S", "S", "S", "Cd", "Hf", "Hf", "Ni", "Ni", "Ni", "Ga", "Ga", "Ga", "Ni", "Ni", "Ni", "Hf", "Hf", "Hf", "Ni", "Ni", "Ni", "Ga", "Ga", "Ga", "Ni", "Ni", "Ni", "Hf", "Hf", "Hf", "Ni", "Ni", "Ni", "Ga", "Ga", "Ga", "Ni", "Ni", "Ni", "Hf", "Hf", "Hf"], "cartesian_positions_angstrom": [[-4.152, 3.599, -15.036], [0.008, 3.583, -15.0], [4.168, 3.597, -15.034], [0.008, 6.003, -14.698], [-2.081, 2.385, -14.689], [2.097, 2.385, -14.688], [0.008, 1.238, -13.842], [-2.117, 4.745, -13.806], [2.133, 4.744, -13.806], [-1.756, 7.024, -12.506], [1.773, 7.024, -12.506], [0.008, 3.94, -12.49], [0.01, 1.656, -11.6], [-2.5, 4.543, -11.546], [2.517, 4.544, -11.546], [0.009, 6.015, -10.975], [-2.082, 3.661, -9.016], [2.088, 3.661, -9.018], [0.003, 7.213, -8.68], [-2.099, 1.263, -8.102], [-4.151, 4.876, -8.102], [0.003, 4.722, -7.994], [-4.17, 4.816, -5.5], [-2.085, 1.204, -5.5], [0.0, 4.816, -5.5], [-2.085, 3.612, -4.666], [0.0, 0.0, -4.666], [2.085, 3.612, -4.666], [-2.085, 3.612, -2.112], [0.0, 0.0, -2.112], [2.085, 3.612, -2.112], [-4.17, 4.816, -1.277], [-2.085, 1.204, -1.277], [0.0, 4.816, -1.277], [-4.17, 4.816, 1.277], [-2.085, 1.204, 1.277], [0.0, 4.816, 1.277], [-2.085, 3.612, 2.112], [0.0, 0.0, 2.112], [2.085, 3.612, 2.112], [-2.085, 3.612, 4.666], [0.0, 0.0, 4.666], [2.085, 3.612, 4.666], [-4.17, 4.816, 5.5], [-2.085, 1.204, 5.5], [0.0, 4.816, 5.5], [0.028, 4.836, 7.99], [2.017, 1.262, 8.102], [4.178, 4.743, 8.102], [-2.073, 3.628, 8.795], [2.062, 3.692, 9.024], [0.046, 7.172, 9.015], [1.36, 5.615, 10.821], [-2.542, 3.369, 11.258], [-0.399, 4.588, 12.449], [-1.372, 1.077, 12.542], [2.326, 1.925, 12.529], [-4.012, 2.524, 13.598], [0.257, 2.497, 13.715], [4.372, 2.589, 13.71], [0.153, 4.907, 14.838], [-3.945, 4.975, 14.881], [-1.845, 1.325, 14.873], [-1.885, 3.718, 15.736], [2.295, 3.734, 15.748], [-6.043, 3.722, 15.738], [-3.969, 2.53, 16.169], [0.205, 2.518, 16.223], [-1.876, 6.135, 16.226], [-1.895, 1.322, 17.429], [0.228, 4.924, 17.408], [-3.955, 4.904, 17.433], [-1.859, 3.723, 18.488], [-6.046, 3.715, 18.47], [2.296, 3.717, 18.495], [-1.872, 6.118, 19.23], [0.216, 2.501, 19.234], [-3.956, 2.51, 19.257], [-1.886, 1.293, 20.015], [0.23, 4.904, 19.998], [-3.955, 4.899, 20.031], [-1.858, 3.702, 21.048], [-6.051, 3.699, 21.042], [2.298, 3.691, 21.066], [-1.873, 6.106, 22.11], [0.219, 2.49, 22.109], [-3.956, 2.491, 22.07], [-1.873, 1.278, 22.856], [0.22, 4.889, 22.856], [-3.954, 4.886, 22.854], [-1.864, 3.672, 23.614], [-6.045, 3.673, 23.61], [2.301, 3.673, 23.672], [-1.864, 6.074, 24.689], [0.212, 2.462, 24.688], [-3.955, 2.482, 24.664]]}}], "notes_on_the_results": {"notes": ["in cell 1 the two interfaces together are rich in the semiconductor's anions, as the search could choose among a face's endings and add atoms; a real contact with fewer to draw on could have another barrier", "a negative interface energy may mean that the two crystals gain by reacting, or may come from where a free chemical potential was put in its range. The barrier is that of the arrangements found, and another search could give a different one", "the search could add or remove atoms at the chemical potentials given, as if from a reservoir, and the interface energy includes what that gained; had the two crystals been their only source, with pure elements left over, the same cells would give 0.45 J/m², or less if those elements reacted in turn", "the calculated gap is 0.2 to 0.4 eV narrower than the measured one"]}, "run_times": ["structure search with the learned potential PET-MAD (96 atoms): 564 s on 16 vCPUs (AMD EPYC).", "r²SCAN relaxation in our DFT code (96 atoms): 219 s on 16 vCPUs (AMD EPYC).", "r²SCAN single point in our DFT code (96 atoms): 503 s on 16 vCPUs (AMD EPYC)."]}